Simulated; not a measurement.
{"formula": "TaNi2", "space_group": "I4/mmm", "property": "pair of antisites", "of": {"defect": "Ni and Ta on each other's sites", "charge": 0}, "method": {"name": "r²SCAN supercell, relaxed in a fixed cell", "program": "dft", "known_error": "It wasn't checked against measurement; in seven tests a larger cell changed it by up to 0.34 eV, and may change it by more where the two atoms aren't neighbours or leave their sites."}, "notes": ["Two nearby atoms of unlike elements, from among Ni and Ta, were exchanged in a supercell of 60 atoms that repeats every 9.9 Å, and all atoms were relaxed in the fixed cell.", "The values leave out spin–orbit coupling."], "structure": {"cell": {"a": 3.145, "c": 7.827}, "sites": [["Ta", "2a", 0, 0, 0], ["Ni", "4e", 0, 0, 0.3336]], "relaxed_in": "r²SCAN", "starting_structure": "a measured one from the Crystallography Open Database"}, "values": {"energy_to_exchange_two_nearby_atoms_eV": 2.63}, "ground_state": {"method": "r²SCAN", "program": "dft", "energy_above_hull_meV_per_atom": 4, "magnetic_order": "none"}, "notes_on_the_results": {"notes": ["The cheapest pair is Ni–Ta (2.61 Å), whose exchange takes 2.63 eV.", "The mean distance to the atoms that were nearest to each site goes from 2.58 to 2.75 Å with Ta on Ni's site (6 Ni and 4 Ta, which end at 2.31 to 3.12 Å) and from 2.58 to 2.65 Å with Ni on Ta's site (1 Ta and 9 Ni, which end at 2.31 to 2.92 Å).", "The exchanged atoms' moments: Ni +0.5 μB, against +0.0 on its own site. Each is counted in a sphere whose size follows the atom's shortest bond, so part of a change can come from that. It has a moment of 0.95 μB.", "A learned potential (PET-OMat) gave DFT its first guesses, and found no other low minimum by pushing the atoms around this pair, leaving aside any in which it goes back. Also relaxed: Ni–Ta (2.58 Å), 0.72 eV higher."]}, "run_times": {"this_property": ["The learned potential PET-OMat, relaxations of a supercell with an antisite pair (60 atoms, 2 defect positions): 21 s on 16 vCPUs (Intel Xeon).", "r²SCAN relaxation in a fixed cell, 5 runs (60 atoms, 3×3×3 k-mesh): from 61 s (5 steps) to 7.5 min (spin-polarised, 5 steps) on 16 vCPUs (AMD EPYC), summing to 14 min.", "r²SCAN single point, 6 runs: from 17 s (3 atoms, 4,000 k-points) to 7.3 min (60 atoms, 3×3×3 k-mesh, spin-polarised) on 16 vCPUs, summing to 22 min.", "r²SCAN single point (3 atoms, 540 k-points): 5 s on 4 vCPUs (AMD EPYC).", "Together these used 9.6 vCPU-hours.", "Its runs, timed or not, include those on the perfect crystal."]}}